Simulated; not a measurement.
{"step": "Al(CH3)2(Cp)* → Al(CH3)2* + (Cp)*", "abbreviations": {"Cp": "cyclopentadienyl, C5H5"}, "face": "γ-TiAl(110)", "about": "Part of a network of reactions for the thermal atomic layer deposition of TiAl on itself. The slab was cut from the crystal at rev-vdW-DF2's lattice (a = 2.808, c = 4.064 Å), and is 8.4 Å thick, with its lowest 57% of atoms held and Al outermost. Its indices are those of the usual four-atom cell, whose a is √2 times that one. In rev-vdW-DF2 it had the lowest surface energy, by only 1 to 3%, of 8 endings of 5 low-index faces that aren't polar, each in its smallest cell, at chemical potentials midway between those of the film's equilibria with its two neighbouring solids. In rev-vdW-DF2's tests of this slab with Cl, CO and an adatom, a finer k-mesh than the energies' moved an energy of adsorption by up to 0.02 eV (1.3%), a wider cell (where the site was the same) by 0.02 eV (1.4%), and more held layers by 0.09 eV (6.0%), where the percentages are of those energies' mean size. The film is taken to be this form of the crystal, though it may grow in another, or be amorphous. The clean slab has no moment in rev-vdW-DF2, but r²SCAN+rVV10 has a magnetic state that is 5 meV an atom lower, which isn't used.", "method": "Plane-wave PAW DFT in our DFT code. rev-vdW-DF2 made the structures and vibrations, from starts that learned potentials proposed, and r²SCAN+rVV10, optB88-vdW and RPBE are single points on those structures. optB88-vdW is close kin to rev-vdW-DF2, so their agreement shows little, and RPBE has no dispersion, so it binds large fragments too weakly. A star marks what is adsorbed. Each fragment is alone in its cell on a clean face, where a film that grows is crowded and rough. Energies are electronic, with no zero-point energy unless they say so. The slab is Al48Ti36, with its lowest 48 atoms held, in a cell of 1.37 nm² by 25 Å, with a dipole correction. Its k-mesh is 2×2 shifted for structures and 3×3 for energies, which are extrapolated from a Gaussian smearing of 0.2 eV. Each energy had a search for lower electronic states. rev-vdW-DF2's also tested for a magnet, and the other methods have spin only where it found one. Wavenumbers are with the slab held still, so by the reduced mass the stretch of a bond to one of its atoms is too low, by up to about half where that atom is much the lighter. Reactants and products are each at their lowest found, and apart, from runs that aren't among those timed here. Free molecules and solids were relaxed in rev-vdW-DF2 too, in cells and meshes of their own, and each method has one cutoff for them and the slab. Atoms count as bonded within 1.22 times the sum of their covalent radii plus 0.1 Å, and hollows of different stacking aren't told apart.", "search": "The learned potential PET-MAD began 32 scans, and refined the lowest, which it also tried at 24 other places. Another learned potential climbed from 32 copies of the lowest tops. DFT tried 2 of the lowest paths, and a lower one may exist. Moves between sites and conformers are taken to be faster than the step. One calculator jumped between all these structures, which is the likely cause of any warning on its trajectory's energy.", "known_errors": ["Against 15 barriers of small molecules on Ru, Rh, Ir and NiAl, derived from measurements (three are those of functionals that match molecular beams, one of them RPBE), the mean absolute error was 0.41 eV (46% of the mean size) in rev-vdW-DF2, 0.50 (55%) in r²SCAN+rVV10, 0.35 (39%) in optB88-vdW and 0.16 (18%) in RPBE. On average rev-vdW-DF2 put the 7 from the gas 0.56 eV (77%) too low, the 5 splittings on the surface 0.29 eV (31%) too low and the 3 recombinations 0.28 eV (22%) too high. In rev-vdW-DF2, 29 differences between them of over 0.2 eV (0.87 on average) were 58% off, and 86% had the right sign. So rev-vdW-DF2 missed our pass mark (0.2 eV and 25%, with differences under 50% off and 85% right in sign). RPBE met it. Trends between faces are barely tested. No measured case had a halogen, a precursor or a large ligand, or was on Mo or a silicide.", "In all 26 whole reactions that were checked against tabulated enthalpies (of metal halides, carbonyls and RuO₄), all four methods put the way from the gaseous precursor to the film too far uphill, by a mean 1.6 to 1.9 eV a molecule (47% to 57% of the mean size). Their spread doesn't show this error, and how it's shared among the steps is unknown.", "A random 162 steps were searched again on PET-MAD alone, about three times as hard and from another seed. In rev-vdW-DF2 its top was over 0.1 eV lower (about 14% of a typical barrier) in 24, and that much higher in 11. Only 10 of the lower ones were converged saddles that lead to the products, and those were at most 0.5 eV lower.", "As a test of the program alone, VASP made r²SCAN+rVV10 single points on the same structures for 1099 steps of smaller fragments without spin. Its barriers differed from our DFT code's by a mean 0.004 eV (0.6% of their mean size), and by at most 0.03."], "outcome": "On the lowest proposed path DFT couldn't converge this step's saddle, so the barrier is only an estimate, which may be too high or too low. The top is no stationary point: DFT relaxed it with its reacting coordinates held where PET-MAD's path was highest, and with springs on any other bond within the adsorbate that was about to part. Its distances from the slab were held too, as a first relaxation slid away from that point or was otherwise unsound. ", "reaction_energy_eV": {"rev-vdW-DF2": -0.04, "r²SCAN+rVV10": 0.07, "optB88-vdW": -0.08, "RPBE": -0.27, "range": "0.34 eV, 296% of their mean size (0.15 eV without RPBE)", "signs": "differ"}, "in_rev-vdW-DF2": {"apart": {"Al(CH3)2(Cp)*": "Al to 2 Al and 1 Ti; C to 1 Al (×2)", "Al(CH3)2*": "Al to 4 Al and 1 Ti", "(Cp)*": "C to 1 Al (×2)"}, "at_the_top": {"bonds_to_the_slab_Å": {"Al1–Al(s)": [2.6, 2.85, 2.88, 3.15], "Al1–Ti(s)": [2.75], "C6–Al(s)": [2.27], "C10–Al(s)": [2.32]}, "own_bonds_Å": {"Al1–C2": 2.02, "Al1–C6": 2.18, "Al1–C12": 2.35, "C10–C12": 1.45, "C12–C14": 1.41, "C14–C16": 1.41, "C10–C18": 1.42, "C16–C18": 1.42}, "bader_charge_e": -1.12, "bader_charges_e": {"Al1": 1.3, "C2": -0.72, "C6": -0.85, "C10": -0.33, "C12": -0.33, "C14": -0.04, "C16": -0.15, "C18": -0.17}, "work_function_eV": {"clean": 4.29, "with_it": 3.92}, "d_band_centre_of_the_bonded_atoms_when_clean_eV": 1.13, "largest_move_of_a_slab_atom_Å": 0.18, "wavenumbers_cm-1": "41i 48 70 90 115 141 149 162 172 183 191 210 216 247 286 384 543 558 558 576 612 616 641 707 733 749 805 815 845 859 972 1011 1050 1053 1105 1200 1212 1229 1329 1346 1361 1384 1396 1401 1406 1418 2858 2893 2908 2945 2965 2999 3066 3103 3110 3119 3129", "structure_Å": "Al1 0.00 0.00 1.46; C2 1.60 -0.42 2.62; H3 2.11 0.52 2.88; H4 1.22 -0.87 3.57; H5 2.40 -1.11 2.30; C6 -1.46 -1.35 2.34; H7 -0.86 -2.26 2.54; H8 -2.50 -1.70 2.20; H9 -1.53 -0.78 3.28; C10 -2.22 1.90 2.45; H11 -3.01 1.15 2.56; C12 -0.83 1.73 2.81; H13 -0.46 0.91 3.43; C14 -0.24 3.01 2.87; H15 0.80 3.22 3.11; C16 -1.22 3.98 2.58; H17 -1.08 5.05 2.61; C18 -2.45 3.30 2.33; H19 -3.42 3.76 2.14; Ti(s) 0.12 0.27 -1.28; Al(s) 2.21 1.66 -0.04; Al(s) -1.95 1.68 0.15; Al(s) -1.91 -1.17 0.13; Al(s) 2.21 -1.11 0.04"}}, "notes": ["Past the top further bonds part, to give Al(CH3)* + (Cp)* + CH3*, so the path doesn't end at the equation's products, and any backward rate follows only from detailed balance.", "In RPBE the reactant lies above the free molecule at this structure, so that method's rates here mean little.", "No barrier was sought between the gas and its adsorbed state."], "run_times": ["a search for a fragment's poses with the learned potential PET-MAD (103 atoms): 1,214 s on 16 vCPUs (Intel Xeon).", "a search for a step's saddles with the learned potential PET-MAD (103 atoms): 1,233 s on 16 vCPUs (AMD EPYC).", "rev-vdW-DF2 search for a saddle and its ends in our DFT code, with the learned potential PET-MAD choosing the steps, 2 runs (103 atoms): 324 to 2,465 s each on 16 vCPUs (AMD EPYC, Intel Xeon).", "rev-vdW-DF2 relaxation of a slab in our DFT code (84 atoms): 24 s on 16 vCPUs (AMD EPYC).", "rev-vdW-DF2 single point on a slab in our DFT code, with a search for lower electronic states, 3 runs (84 to 103 atoms): 22 to 679 s each on 16 vCPUs (AMD EPYC, Intel Xeon).", "r²SCAN+rVV10 single point on a slab in our DFT code, with a search for lower electronic states, 2 runs (84 to 103 atoms): 85 to 526 s each on 16 vCPUs (AMD EPYC, Intel Xeon).", "optB88-vdW single point on a slab in our DFT code, with a search for lower electronic states, 2 runs (84 to 103 atoms): 35 to 109 s each on 16 vCPUs (AMD EPYC, Intel Xeon).", "RPBE single point on a slab in our DFT code, with a search for lower electronic states, 2 runs (84 to 103 atoms): 26 to 36 s each on 16 vCPUs (AMD EPYC).", "searches for saddles and their ends with a learned potential, and not DFT (103 atoms): 32 s on one shared H100.", "rev-vdW-DF2 relaxation of a held top in our DFT code, with the learned potential PET-MAD choosing the steps (103 atoms): 312 s on 16 vCPUs (Intel Xeon).", "rev-vdW-DF2 force constants of an adsorbate by finite differences in our DFT code, 4 runs (103 atoms): 384 to 953 s each on 16 vCPUs (AMD EPYC, Intel Xeon)."]}